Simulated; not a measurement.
{"formula": "CsCrP2O2Se4S", "space_group": "C2", "property": "refractive index and optical absorption", "method": {"name": "r²SCAN+rVV10 by independent particles, moved to HSE06's gap, without excitons, local fields, phonons or spin–orbit coupling", "program": "dft", "known_error": "We have no test on magnets, and in our tests on 54 other crystals with direct gaps over 1.2 eV, it missed the refractive index measured below the gap by 3% on average."}, "notes": ["HSE06 can hold up moments and open a false gap in a compound that is really a metal, as many with one d electron or a mixed valence are.", "The onsets share the error of HSE06's gap. In our tests on 44 magnetic insulators of 3d metals, HSE06 missed the measured gap, mostly an edge of absorption, by 0.7 eV on average, and was usually too wide.", "The remaining notes are on the crystal's structure and ground state.", "Without a U, the gap in r²SCAN+rVV10 of a compound with moments on an open d shell can be several times too narrow.", "r²SCAN+rVV10 can choose the wrong magnetic order, or give one to a crystal that really has none."], "caution": "Some of these results are doubtful; see the notes after them.", "structure": {"cell": {"a": 9.237, "b": 13.642, "c": 4.226, "beta": 93.69}, "sites": [["Cs", "2a", 0, 0, 0], ["Cr", "2b", 0, 0.7389, 0.5], ["P", "4c", 0.2085, 0.29, 0.3051], ["O", "4c", 0.1558, 0.8428, 0.5298], ["Se", "4c", 0.1224, 0.417, 0.9758], ["Se", "4c", 0.1849, 0.6648, 0.9242], ["S", "2b", 0, 0.2383, 0.5]], "relaxed_in": "r²SCAN+rVV10", "starting_structure": "a calculated one from the Open Quantum Materials Database"}, "values": {"refractive_index_at_long_wavelengths": 3.13, "electronic_permittivity": 9.78, "refractive_index_at_589_nm": 2.43, "refractive_index_at_589_nm_by_polarisation": {"at 39° from a": 2.13, "at 43° from c": 2.52, "along b": 2.76}, "birefringence_at_long_wavelengths": 1.741, "birefringence_at_589_nm": 0.629, "abbe_number": null, "onset_of_direct_absorption_at_1_per_μm_eV": 0.94, "onset_above_band_gap_eV": 0.02, "onset_of_direct_absorption_at_10_per_μm_eV": 0.95, "direct_absorption_at_589_nm_per_μm": 19, "efficiency_of_an_ideal_solar_cell_0.5_μm_thick_by_direct_absorption_percent": 29.9}, "ground_state": {"method": "r²SCAN+rVV10", "program": "dft", "energy_above_hull_meV_per_atom": 377, "magnetic_order": "antiferromagnetic"}, "notes_on_the_results": {"notes": ["Every transition is moved up by 0.52 eV, which makes the least direct gap 0.94 eV, as in HSE06. The band gap in HSE06 is 0.92 eV, and without phonons nothing is absorbed between the two.", "The transition across r²SCAN+rVV10's least direct gap is weak: its Kane energy 2|p|²/m is 0.55 eV, as a mean over polarisations. The first transition at that point whose mean Kane energy is 1 eV or more lies 2.70 eV higher. But absorption is strong just above that gap, so the transition across the least direct gap doesn't describe the edge.", "Some polarisation reaches 1 per μm at 0.94 eV, and at 1.43 eV all of them do, a spread of 0.49 eV. The first polarisation lies at 19° from a and the last along b, 90° apart.", "Up to 8 eV, the mean ε₂, smoothed by 0.1 eV, has peaks of 12 at 1.1 eV, 2.9 at 2.1 eV and 7.2 at 6.7 eV.", "Light of 589 nm lies above the direct gap, so the index there is the real part of a complex one, which we haven't tested and which can change fast with the wavelength. The mean index rises by 0.2772 from 656 to 486 nm, for an Abbe number of 5.0, which doesn't count, since the crystal absorbs at or near those wavelengths.", "Sunlight (AM1.5G) offers 52.0 mA/cm² above the band gap of 0.92 eV, of which a film 500 nm thick on a mirror, with no reflection at its front, absorbs 51.3. With only the radiative loss of a perfect absorber with that gap, a film's efficiency would be 29.9%. That is as uncertain as the absorption near the edge.", "The shift exceeds the gap that it corrects, so the strength of the absorption near the edge is uncertain. Where that absorption is strong, the index is uncertain too, even at long wavelengths. In a magnet one shift for all transitions is crude, and those within an ion's own shell, which colour many such crystals, are missing.", "The remaining notes are on the crystal's structure and ground state.", "The crystal's relaxation moved far from the starting structure.", "Started from a learned potential's guess instead, DFT relaxes the crystal into another form, with space group C2 and 25.01 Å³ per atom, which is 192 meV per atom lower, and which the energy above the hull doesn't count."]}, "run_times": {"this_property": ["HSE06 single point with band energies (22 atoms, 16 k-points, bands at 4 k-points, spin-polarised): 6.4 min on 16 vCPUs (Intel Xeon).", "HSE06 single point with band energies (22 atoms, 16 k-points, bands at 4 k-points, spin-polarised): 82 s on 32 vCPUs (Intel Xeon).", "PBEsol+U single point, 2 runs (22 atoms, 8 k-points, spin-polarised): 8 to 10 s each on 4 vCPUs (AMD EPYC).", "PBEsol+U search for the lowest filling of the orbitals (22 atoms, 8 k-points, spin-polarised, light settings): 27 s on 4 vCPUs (AMD EPYC).", "r²SCAN+rVV10 single point with independent-particle optics (22 atoms, 180 k-points, 90-point k-mesh for the optics, 223 bands, k·p interpolation between the k-points, spin-polarised): 5.2 min on 16 vCPUs (Intel Xeon).", "r²SCAN+rVV10 single point with independent-particle optics (22 atoms, 180 k-points, 1 k-point for the optics, 38 empty bands, spin-polarised): 7.5 min on 16 vCPUs (Intel Xeon).", "Together these used 5.9 vCPU-hours."]}}